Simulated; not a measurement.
{"formula": "RbTl2PuCl8", "space_group": "P2/m", "property": "band gap", "method": {"name": "HSE06, without phonons or spin–orbit coupling", "program": "dft", "known_error": "We have no test on such magnets, and in our tests on four magnetic dioxides of actinides HSE06 missed the measured gap by 0.3 eV on average."}, "notes": ["Whether the gap is direct is judged in the zone of the magnetic cell, which is twice as large as the crystal's primitive cell and folds its bands.", "Spin–orbit coupling, which is left out, may narrow or close this gap.", "In our tests on 202 insulators with thallium, it took 0.15 eV off the gap in the median, and up to 1.0.", "HSE06 with spin–orbit coupling isn't set up here for magnets.", "The remaining notes are on the crystal's structure and ground state.", "A partly filled 5f shell has several states in r²SCAN, and a calculation can end in one that is up to 0.1 eV per atom above the lowest, with another gap and another ranking of the magnetic orders.", "r²SCAN+rVV10 can give a metal moments that are too large, or that the real one lacks, and can choose the wrong order."], "caution": "The crystal's structure or ground state is in some doubt; see the notes after the results.", "values": {"band_gap_eV": 0.42, "gap_type": "indirect, but nearly direct", "least_direct_gap_eV": 0.43, "band_gap_with_spin_orbit_eV": null}, "structure": {"cell": {"a": 5.756, "b": 9.371, "c": 7.208, "beta": 108.18}, "sites": [["Rb", "1a", 0, 0, 0], ["Tl", "2l", 0.5, 0.2388, 0.5], ["Pu", "1b", 0, 0.5, 0], ["Cl", "2m", 0.4222, 0, 0.7192], ["Cl", "2n", 0.4525, 0.5, 0.2217], ["Cl", "4o", 0.0373, 0.2984, 0.761]], "relaxed_in": "r²SCAN+rVV10", "starting_structure": "a calculated one from the Alexandria database"}, "ground_state": {"method": "r²SCAN+rVV10", "program": "dft", "energy_above_hull_meV_per_atom": 108, "band_gap_eV": 0.0, "band_gap_with_spin_orbit_eV": 0.0, "magnetic_order": "antiferromagnetic", "kind_of_order_is_decided_in_this_method": false}, "notes_on_the_results": {"notes": ["The remaining notes are on the crystal's structure and ground state.", "The crystal's strongest bonds, judged by their lengths, formed layers before its relaxation, and now form a three-dimensional network.", "The ground state's moments on plutonium are the spins alone, without the orbital moments that spin–orbit coupling brings. The real moments on plutonium, and their order, may be quite different, or they may vanish.", "The magnetic order is undecided, since the lowest states are too close to rank with confidence.", "r²SCAN puts the filled 5f levels of plutonium too high and the empty ones too low, which can close a gap. Such salts are usually insulators, so the real crystal may well have a gap."]}, "run_times": {"this_property": ["HSE06 single point with band energies, 3 runs (24 atoms, 18 k-points, spin-polarised): from 15 min to 26 min (both of those: bands at 8 k-points) on 32 vCPUs (Intel Xeon), summing to 65 min.", "PBEsol+U single point, 2 runs (24 atoms, 4 k-points, spin-polarised): 41 s to 3.4 min each on 4 vCPUs (Intel Xeon).", "PBEsol+U search for the lowest filling of the orbitals (24 atoms, 4 k-points, spin-polarised, light settings): 8.1 min on 4 vCPUs (Intel Xeon).", "Together these used 36 vCPU-hours."]}}